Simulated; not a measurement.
{"formula": "Pd6Ge2P", "space_group": "P-62m", "property": "optical response and colour of a metal", "method": {"name": "r²SCAN", "program": "dft", "known_error": "In our tests on 21 metals, its reflectance near 633 nm missed the measured one by 4 percentage points in the median, but by 19 to 28 in copper, TiN and AuAl₂, and in an earlier test by 38 in VN."}, "notes": ["The spectrum is that of independent particles, without local fields or spin–orbit coupling. The free electrons' damping isn't calculated, but taken as 0.1 eV. The transitions between bands are smeared by 0.1 eV, and their lifetimes, which would smooth peaks and dips, are left out.", "A reflectance is a flat surface's at normal incidence, and the colour is that of its mirror reflection in daylight. They and ε are means over polarisations. The film is free-standing and has that mean ε, and the sunlight is AM1.5G. The sphere is far smaller than the wavelength, and a value for a range is a mean over photon energy.", "The lowest plasmon is taken as the first energy at which ε₁ rises through zero with an ε₂ under 2, or under 5 if that zero is sharp. The strongest peak of energy loss can lie far higher. Over 8 eV ε₁ often grazes zero, so the plasmon can be many eV wide, and another zero could have counted. Its energy hasn't been tested against measurement."], "structure": {"cell": {"a": 6.633, "c": 3.468}, "sites": [["Pd", "3f", 0.2579, 0, 0], ["Pd", "3g", 0.6067, 0, 0.5], ["Ge", "2c", "1/3", "2/3", 0], ["P", "1b", 0, 0, 0.5]], "relaxed_in": "r²SCAN", "starting_structure": "a calculated one from the Alexandria database"}, "values": {"unscreened_plasma_energy_of_free_electrons_eV": 4.32, "least_unscreened_plasma_energy_over_polarisations_eV": 4.04, "polarisation_of_plasmon_and_onset": "none, as they are those of the mean ε", "lowest_plasmon_eV": 16.46, "interband_onset_eV": null, "reflectance_percent": {"450 nm": 53, "550 nm": 60, "633 nm": 59, "650 nm": 58}, "permittivity_at_633_nm": {"ε1": 1.4, "ε2": 30}, "interband_ε2": {"0.5 eV": 28, "0.75 eV": 24, "1 eV": 22, "1.25 eV": 27, "1.5 eV": 28, "2 eV": 29, "3 eV": 11, "5 eV": 8.7}, "colour_CIELAB": {"L*": 81, "a*": -2, "b*": 6, "C*": 6}, "sunlight_absorbed_by_an_opaque_piece_percent": 43, "daylight_through_a_10_nm_film_percent": 19, "width_of_hyperbolic_range_eV": 0.0, "absorption_of_a_small_sphere_in_water_um2_per_um3": {"400 to 700 nm": 16, "700 to 1350 nm": 4.5}, "mean_interband_ε2_from_800_to_2500_nm": 26}, "ground_state": {"method": "r²SCAN", "program": "dft", "energy_above_hull_meV_per_atom": 0, "magnetic_order": "none"}, "notes_on_the_results": {"notes": ["The free electrons' plasma energy is 4.32 eV (4.5 across c and 4.0 along c). The mean ε₁ first rises through zero at 0.85 eV, but with an ε₂ of 26 that is too damped to count as a plasmon. The lowest zero that is sharp, or has little loss, is the plasmon at 16.46 eV.", "Up to 8 eV, the mean ε₂ of the transitions between bands has local peaks of 29 at 0.6 eV and 29 at 1.9 eV. It is already over 1 at 0.3 eV, the lowest energy that is looked at, so no onset is given. A clear window, in which it stays under 1 just above the plasmon, is looked for only where the plasmon lies under 5 eV.", "At 633 nm, depending on the polarisation, it reflects 61% across c and 56% along c, a contrast of 5 points.", "The absorption of a small sphere of it in water has no strong, clear peak between 0.5 and 5 eV, but rises to 52 μm² per μm³ by 5 eV. The sphere's plasmon needs ε₁ near −3.5 and a small ε₂.", "From 0.82 eV to 1.56 eV, ε₁ is negative for one polarisation and positive for another, and that is the widest of several such stretches. But to count as hyperbolic it has to be larger in size than ε₂ in both, and no such range is 0.05 eV wide. Within that stretch it comes nearest at 0.85 eV, where ε is 2.8 + 19i across c and −5.3 + 38i along c."]}, "run_times": {"this_property": ["r²SCAN single point with independent-particle optics (9 atoms, 637 k-points, 143 bands, k·p interpolation between the k-points): 1.9 min on 4 vCPUs (AMD EPYC)."]}}